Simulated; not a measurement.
{"what": "the N 1s and Ga 2p XPS lines at a defect", "defect": "interstitial H", "place": "2.5 Å into the GaN from interface 2, the N face, (000-1), of GaN against Al₀.₂₅Ga₀.₇₅N", "stack": "Al₀.₂₅Ga₀.₇₅N on GaN(0001)", "series": ["XPS lines: interstitial H in a stack of Al₀.₂₅Ga₀.₇₅N on GaN(0001), by its depth at interface 2, the N face, (000-1), of GaN against Al₀.₂₅Ga₀.₇₅N"], "model": "The clean cell has 320 atoms and is 12.7 × 11.0 Å in the plane. It repeats 13 Å of GaN and 13 Å of Al₀.₂₅Ga₀.₇₅N, with no vacuum. The cell is a coherent (0001) superlattice of 13 Å of GaN and 13 Å of Al₀.₂₅Ga₀.₇₅N, with GaN's r²SCAN lattice constant in the plane (a = 3.184 Å). The Al₀.₂₅Ga₀.₇₅N is stretched by 0.7%. An alloy is ordered, so that each site's four neighbours have their sublattice's mean composition, and its band edges differ somewhat from a random one's. The stack has no carriers to screen its interfaces' polarisation charges, so each layer has a field, and there is no electron gas. It was built from the ideal lattices, and r²SCAN relaxed its atoms and its period.", "method": "XPS binding energies by ΔSCF in VASP 6.6.1, with plane waves to 420 eV and PAW potentials, in the screened hybrid HSE06, the meta-GGA r²SCAN and the GGA PBEsol, each self-consistent. A binding energy is the total energy with one core electron taken from one atom, less the ground state's, with the atoms held. The valence electrons relax about the hole. The hole is spherical and has no spin, and the other core electrons are frozen, so there are no multiplets, spin–orbit splittings, satellites or widths. The structures were relaxed beforehand in our DFT code's HSE06. The runs have the one k-point (¼, ¼, ¼). The electron leaves the cell, and the hole's periodic images are removed by this study's own solution of Komsa and Pasquarello's model, with the layers' calculated optical permittivities. That leaves a lone hole at its nearest interface, with the thick layer on each side going on for ever, and with any layer of under 8.5 Å between them as it is. No layer has free carriers. The defect has the lowest form that a search found near its site, from starts that were built by rule or proposed by learned potentials. It's named as it was built, and its bonds show what it became. Only a few of the added and near atoms have a hole. Most near ones were picked for a bond to an added atom or for the largest change of their potential in our DFT code, so they aren't typical. Each charge has the spin that a search for lower electronic states found in our DFT code, and keeps it with the hole. Of the charges that stayed at the defect, those given are up to three that HSE06 has lowest as the Fermi level crosses the gap of GaN, with the one at its top, and the neutral one of a bare O vacancy. None under −4 was tried, and those over +4 only for some impurities and added protons. The defect's own images are removed by that model too, with static permittivities, and its cell is lined up with the clean stack at the far atoms. The PAW files are Al_GW, Ga_d, H and N. VASP's warning from BRMIX comes once, as a charged cell's run starts from neutral atoms' densities, and is harmless there. Where mixing didn't settle, a run went on by direct minimisation, and any error from FEXCP is that first try's.", "known_errors": "Against measurements, this study's HSE06 values (r²SCAN's at metals) were off on average by 0.32 eV (28.4%) in 55 shifts of atoms at interfaces or defects (with the right sign in 50 of the 51 of 0.3 eV or more), 0.33 eV (12.1%) in 16 shifts between layers (with the right sign in 16 of the 16 of 0.3 eV or more) and 0.42 eV (42% of a typical shift of 1 eV) in 38 lines counted from another element's or from a metal's Fermi level. Our marks are 25% with nine right signs in ten for each of the first two groups, and 0.5 eV for the third. By those, the first misses. Without GeO₂'s values, whose miss led us to change Ge's PAW file, the first group was 0.29 eV (26.6%) off, and the first misses. 49 more measured values have no calculated one. A measured peak's assignment to a bonding is itself often inferred, and some were measured on another shell, as Ga's and Ge's 3d. Of the shifts in the first two groups, Ga's 6 were 0.39 eV (55%) off, too small. As a test of the frozen core, HSE06's shifts between gas molecules were set against all-electron ΔSCF in PySCF: N 1s was, on average over 5 shifts, 0.07 eV (2%) off; Ga 2p was, on average over 2 shifts, 0.08 eV (5%) too large. In r²SCAN, a cell of twice the area moved six shifts in three clean stacks by up to 0.04 eV (4% of a shift of 1 eV), and a 4 × 4 mesh of k-points by up to 0.01. A shift between two layers includes this model's interface dipole. Its error can only be judged from the band offsets, which have the functional's own error too. Over this study's defects the size checks average 0.02, 0.03 and 0.07 eV at charges 0, ±1 and ±2 (about 9, 3 and 6% of the initial-state changes), though far-reaching forms have none. At ±3 and ±4, where few have one, the correction for the defect's images averages 0.4 eV (25%). No higher charge has one, so those are the least sure. ", "conventions": "A shift is positive where the binding energy is higher, and counts from a layer's mean line in the clean stack: N 1s and Ga 2p from that of the GaN. A mean line is that of the layer's regular inner atoms, with their mean initial state and the mean screening of up to three of them. A shift's initial-state part is that of the core's Kohn–Sham level in the ground state, and its final-state part is the rest, which comes from how the hole is screened. Each binding energy is calculated as a difference from the same line in a gas, and put on an absolute scale by the measured N 1s at 405.56 eV in NH₃ (as given in Huang, J. Chem. Theory Comput., 20, 7990, 2024). A shift uses no measured value. The valence edge of GaN is its bulk's, at the layer's middle in the clean stack, in each functional's own bands, and a crystal's includes spin–orbit coupling. Its distance from this cell's last filled level is our DFT code's, with r²SCAN's for PBEsol. A measurement from the Fermi level is higher by that level's height over the edge. An IAO charge is an atom's charge in our DFT code's intrinsic atomic orbitals, in HSE06, without the hole. Atoms keep their numbers in the clean stack. A depth counts from the plane that divides two layers, which an interface's own atoms can lie on either side of. Interface 1 is the Ga face, (0001), of GaN under Al₀.₂₅Ga₀.₇₅N. Interface 2 is the N face, (000-1), of GaN against Al₀.₂₅Ga₀.₇₅N. Added atoms follow the last. A change is an atom's binding energy with the defect, less its own in the clean stack. Places in Å count from the defect's centre, with z across the layers. A size check is what a cell of twice the area, relaxed again, would add to a line's initial-state part, going by the potential at that atom in our DFT code's HSE06. The values don't include it.", "mean_lines_of_the_clean_stack": [{"line": "Ga 2p", "layer": "GaN", "inner_atoms": 48, "of_which_a_hole_counts_in_the_mean": 1, "shift_eV": "the zero", "Ga 2p binding energy from the valence edge of GaN, less that of gaseous GaCl₃ from the vacuum, eV": {"HSE06": -11.14, "r²SCAN": -10.56, "PBEsol": -10.24}, "standard_deviation_of_their_initial_state_shifts_in_PBEsol_eV": 0.02, "slope_of_the_layer's_initial_state_shifts_along_z_in_PBEsol_eV_per_nm": 0.08, "part of the line that is screening by the other layers, in the continuum model, eV": 0.0}, {"line": "N 1s", "layer": "GaN", "inner_atoms": 48, "of_which_a_hole_counts_in_the_mean": 1, "shift_eV": "the zero", "N 1s binding energy from the valence edge of GaN, eV": {"HSE06": 395.25, "r²SCAN": 395.71, "PBEsol": 396.17}, "standard_deviation_of_their_initial_state_shifts_in_PBEsol_eV": 0.02, "slope_of_the_layer's_initial_state_shifts_along_z_in_PBEsol_eV_per_nm": 0.08, "part of the line that is screening by the other layers, in the continuum model, eV": 0.0}, {"line": "Ga 2p", "layer": "Al₀.₂₅Ga₀.₇₅N", "inner_atoms": 36, "of_which_a_hole_counts_in_the_mean": 1, "shift_eV": {"HSE06": 0.1, "r²SCAN": 0.1, "PBEsol": 0.1}, "Ga 2p binding energy from the valence edge of GaN, less that of gaseous GaCl₃ from the vacuum, eV": {"HSE06": -11.04, "r²SCAN": -10.46, "PBEsol": -10.14}, "standard_deviation_of_their_initial_state_shifts_in_PBEsol_eV": 0.02, "slope_of_the_layer's_initial_state_shifts_along_z_in_PBEsol_eV_per_nm": -0.09, "part of the line that is screening by the other layers, in the continuum model, eV": 0.0}, {"line": "N 1s", "layer": "Al₀.₂₅Ga₀.₇₅N", "inner_atoms": 48, "of_which_a_hole_counts_in_the_mean": 1, "shift_eV": {"HSE06": -0.06, "r²SCAN": -0.05, "PBEsol": -0.06}, "N 1s binding energy from the valence edge of GaN, eV": {"HSE06": 395.19, "r²SCAN": 395.66, "PBEsol": 396.1}, "standard_deviation_of_their_initial_state_shifts_in_PBEsol_eV": 0.03, "slope_of_the_layer's_initial_state_shifts_along_z_in_PBEsol_eV_per_nm": -0.09, "part of the line that is screening by the other layers, in the continuum model, eV": 0.0}], "the_same_atoms_in_the_clean_stack": [{"atom": "N43", "place": "3.6 Å into the GaN from interface 2", "bonds_angstrom": {"Ga51": 1.944, "Ga55": 1.946, "Ga64": 1.946, "Ga27": 1.958}, "iao_charge": -0.85, "N 1s shift, eV": {"HSE06": -0.02, "r²SCAN": -0.01, "PBEsol": -0.01}, "parts_of_PBEsol's_shift_eV": {"initial_state": -0.02, "final_state": 0.01}}, {"atom": "Ga31", "place": "1.6 Å into the GaN from interface 2", "bonds_angstrom": {"N6": 1.945, "N12": 1.945, "N3": 1.95, "N47": 1.958}, "iao_charge": 0.85, "Ga 2p shift, eV": {"HSE06": -0.03, "r²SCAN": -0.02, "PBEsol": -0.02}, "parts_of_PBEsol's_shift_eV": {"initial_state": -0.03, "final_state": 0.01}}, {"atom": "Ga27", "place": "1.6 Å into the GaN from interface 2", "bonds_angstrom": {"N7": 1.944, "N16": 1.945, "N3": 1.95, "N43": 1.958}, "iao_charge": 0.85, "Ga 2p shift, eV": {"HSE06": -0.03, "r²SCAN": -0.02, "PBEsol": -0.02}, "parts_of_PBEsol's_shift_eV": {"initial_state": -0.03, "final_state": 0.01}}], "with_the_defect": [{"charge": "+1", "net_spin_moment_mu_B": 0, "Fermi levels at which our DFT code's HSE06 has it lowest of the charges that stayed at the defect, in eV over the valence edge of GaN where that layer comes nearest, in a gap of 3.21 eV": [0.0, 2.86], "place": "2.8 Å into the GaN from interface 2", "new_bonds_angstrom": {"Ga27–N299": 2.34, "N43–H321": 1.0}, "broken_bonds_angstrom": {"Ga27–N43": 2.96}, "atoms_with_a_hole": [{"atom": "N43", "which": "bonded to the added H", "place": "3.8 Å into the GaN from interface 2", "bonds_angstrom": {"H321": 1.005, "Ga51": 1.954, "Ga64": 1.955, "Ga55": 1.955}, "iao_charge": -0.79, "N 1s shift, eV": {"HSE06": 1.24, "r²SCAN": 1.23, "PBEsol": 1.07}, "parts_of_PBEsol's_shift_eV": {"initial_state": 0.68, "final_state": 0.39}, "change_eV": {"HSE06": 1.26, "r²SCAN": 1.25, "PBEsol": 1.08}, "parts_of_PBEsol's_change_eV": {"initial_state": 0.7, "final_state": 0.38}, "size_check_eV": 0.02}, {"atom": "Ga31", "which": "3.4 Å from the defect's centre", "place": "1.6 Å into the GaN from interface 2", "bonds_angstrom": {"N12": 1.939, "N6": 1.942, "N47": 1.955, "N3": 1.961}, "iao_charge": 0.86, "Ga 2p shift, eV": {"HSE06": 0.34, "r²SCAN": 0.33, "PBEsol": 0.31}, "parts_of_PBEsol's_shift_eV": {"initial_state": 0.29, "final_state": 0.02}, "change_eV": {"HSE06": 0.37, "r²SCAN": 0.35, "PBEsol": 0.33}, "parts_of_PBEsol's_change_eV": {"initial_state": 0.32, "final_state": 0.01}, "size_check_eV": 0.03}, {"atom": "Ga27", "which": "2.0 Å from the defect's centre", "place": "0.9 Å into the GaN from interface 2", "bonds_angstrom": {"N7": 1.882, "N16": 1.882, "N3": 1.883, "N299": 2.34}, "iao_charge": 0.85, "Ga 2p shift, eV": {"HSE06": 1.11, "r²SCAN": 1.06, "PBEsol": 1.01}, "parts_of_PBEsol's_shift_eV": {"initial_state": 1.14, "final_state": -0.13}, "change_eV": {"HSE06": 1.13, "r²SCAN": 1.08, "PBEsol": 1.03}, "parts_of_PBEsol's_change_eV": {"initial_state": 1.17, "final_state": -0.14}, "size_check_eV": 0.03}], "near_atoms_angstrom": {"H321": [0.0, 0.0, 0.0], "N43": [0.0, -0.04, 1.0], "Ga27": [0.0, -0.05, -1.96], "Ga64": [1.65, 0.91, 1.46], "Ga55": [-1.65, 0.91, 1.46], "Ga51": [0.0, -1.94, 1.45], "N16": [1.62, 0.89, -1.89], "N7": [-1.63, 0.89, -1.89], "N3": [0.0, -1.94, -1.94], "N38": [1.59, 2.71, 0.75], "N45": [-1.59, 2.71, 0.75], "N36": [3.18, -0.04, 0.76], "N35": [-3.18, -0.04, 0.76], "N47": [1.58, -2.8, 0.75], "N39": [-1.59, -2.8, 0.75], "Ga22": [1.59, 2.72, -1.21], "Ga29": [-1.6, 2.72, -1.21], "Ga31": [1.6, -2.8, -1.21]}, "PBEsol's initial-state changes of the near atoms' lines, with no hole, eV": {"N43 1s": 0.7, "Ga27 2p": 1.17, "Ga64 2p": 0.34, "Ga55 2p": 0.34, "Ga51 2p": 0.34, "N16 1s": 0.58, "N7 1s": 0.58, "N3 1s": 0.59, "N38 1s": 0.32, "N45 1s": 0.32, "N36 1s": 0.32, "N35 1s": 0.32, "N47 1s": 0.32, "N39 1s": 0.32, "Ga22 2p": 0.32, "Ga29 2p": 0.33}}, {"charge": "−1", "net_spin_moment_mu_B": 0, "Fermi levels at which our DFT code's HSE06 has it lowest of the charges that stayed at the defect, in eV over the valence edge of GaN where that layer comes nearest, in a gap of 3.21 eV": [2.87, 3.21], "place": "2.3 Å into the GaN from interface 2", "new_bonds_angstrom": {"Ga20–H321": 1.85, "Ga27–H321": 1.83, "Ga31–H321": 1.83}, "atoms_with_a_hole": [{"atom": "N43", "which": "2.3 Å from the defect's centre", "place": "3.6 Å into the GaN from interface 2", "bonds_angstrom": {"Ga55": 1.905, "Ga51": 1.944, "Ga64": 1.944, "Ga27": 1.993}, "iao_charge": -0.85, "N 1s shift, eV": {"HSE06": -0.62, "r²SCAN": -0.6, "PBEsol": -0.56}, "parts_of_PBEsol's_shift_eV": {"initial_state": -0.52, "final_state": -0.04}, "change_eV": {"HSE06": -0.6, "r²SCAN": -0.59, "PBEsol": -0.55}, "parts_of_PBEsol's_change_eV": {"initial_state": -0.5, "final_state": -0.05}, "size_check_eV": -0.01}, {"atom": "Ga31", "which": "bonded to the added H", "place": "1.6 Å into the GaN from interface 2", "bonds_angstrom": {"H321": 1.825, "N12": 1.97, "N3": 1.977, "N47": 1.993, "N6": 2.026}, "iao_charge": 0.83, "Ga 2p shift, eV": {"HSE06": -0.74, "r²SCAN": -0.73, "PBEsol": -0.7}, "parts_of_PBEsol's_shift_eV": {"initial_state": -0.69, "final_state": -0.01}, "change_eV": {"HSE06": -0.71, "r²SCAN": -0.71, "PBEsol": -0.68}, "parts_of_PBEsol's_change_eV": {"initial_state": -0.66, "final_state": -0.02}, "size_check_eV": -0.01}, {"atom": "Ga27", "which": "bonded to the added H", "place": "1.6 Å into the GaN from interface 2", "bonds_angstrom": {"H321": 1.827, "N16": 1.971, "N3": 1.978, "N43": 1.993, "N7": 2.029}, "iao_charge": 0.83, "Ga 2p shift, eV": {"HSE06": -0.73, "r²SCAN": -0.73, "PBEsol": -0.69}, "parts_of_PBEsol's_shift_eV": {"initial_state": -0.68, "final_state": -0.01}, "change_eV": {"HSE06": -0.71, "r²SCAN": -0.71, "PBEsol": -0.68}, "parts_of_PBEsol's_change_eV": {"initial_state": -0.65, "final_state": -0.03}, "size_check_eV": -0.01}], "near_atoms_angstrom": {"H321": [0.0, 0.0, 0.0], "Ga31": [0.0, -1.71, -0.65], "Ga27": [-1.48, 0.86, -0.65], "Ga20": [1.5, 0.87, -0.64], "N43": [-1.63, 0.95, 1.33], "N47": [0.01, -1.88, 1.33], "N36": [1.64, 0.95, 1.34], "N12": [1.67, -0.95, -1.38], "N16": [0.01, 1.93, -1.38], "N3": [-1.65, -0.96, -1.42], "Ga51": [-1.57, -0.91, 1.91], "Ga64": [0.01, 1.83, 1.91], "Ga60": [1.59, -0.91, 1.91], "Ga23": [-3.18, -1.84, -0.7], "Al307": [-1.6, -0.92, -3.28], "Ga24": [3.22, -1.84, -0.7], "Ga22": [0.02, 3.71, -0.7]}, "PBEsol's initial-state changes of the near atoms' lines, with no hole, eV": {"Ga31 2p": -0.66, "Ga27 2p": -0.65, "Ga20 2p": -0.63, "N43 1s": -0.5, "N47 1s": -0.5, "N36 1s": -0.48, "N12 1s": -0.72, "N16 1s": -0.71, "N3 1s": -0.77, "Ga51 2p": -0.31, "Ga64 2p": -0.32, "Ga60 2p": -0.31, "Ga23 2p": -0.41, "Al307 2p": -0.44, "Ga24 2p": -0.4, "Ga22 2p": -0.39}}], "agreement_of_the_functionals_on_the_changes": {"margin": 0.1, "all methods": {"on_each_atom's_sign": {"agree": 6, "disagree": 0}, "on_each_pair's_order": {"agree": 13, "disagree": 0, "too_close_to_tell": 2}}, "r²SCAN against HSE06": {"on_each_atom's_sign": {"agree": 6, "disagree": 0}, "on_each_pair's_order": {"agree": 14, "disagree": 0, "too_close_to_tell": 1}, "mean_difference": -0.0117, "mean_absolute_difference_as_percent_of_the_mean_size": 1.9, "mean_absolute_difference_in_changes_between_atoms_as_percent_of_their_mean_size": 2.3}, "PBEsol against HSE06": {"on_each_atom's_sign": {"agree": 6, "disagree": 0}, "on_each_pair's_order": {"agree": 13, "disagree": 0, "too_close_to_tell": 2}, "mean_difference": -0.035, "mean_absolute_difference_as_percent_of_the_mean_size": 9.0, "mean_absolute_difference_in_changes_between_atoms_as_percent_of_their_mean_size": 9.9}}, "median minutes for one hole on 32 CPUs, with each functional starting from the last one's orbitals": {"PBEsol": 10.0, "r²SCAN": 7.5, "HSE06": 114.7}, "run_times": ["single points of the ground state in VASP, in PBEsol, then r²SCAN, then HSE06, 3 runs (320 to 321 atoms): 9,010 to 10,344 s each on 32 vCPUs (AMD EPYC).", "single points with a core hole in VASP, in PBEsol, then r²SCAN, then HSE06, 13 runs (320 to 321 atoms): 5,582 to 14,354 s each on 32 vCPUs (AMD EPYC, Intel Xeon)."]}